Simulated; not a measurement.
{"formula": "ZrS2", "space_group": "P-3m1", "property": "Seebeck coefficient against doping and temperature", "of": {"carriers": "holes"}, "method": {"name": "Boltzmann equation at a constant relaxation time, on r²SCAN's bands with spin–orbit coupling and without rVV10", "program": "The DFT code and BoltzTraP2 26.3.1", "known_error": "In our only tests with gaps over 1 eV in r²SCAN, on three oxides and TiCoSb, whose gaps reach 2.2 eV, it fell short of all 14 measured coefficients, typically by a third."}, "notes": ["BoltzTraP2 interpolated the bands from 320 k-points that symmetry leaves distinct, and misses further points near the edges by about 1 meV.", "Each mass is that of one parabolic band with as many holes and the same conductivity or Seebeck coefficient. Those are of the holes alone, and count the undoped crystal's own among them.", "The values without an axis are for grains of all orientations side by side.", "While one sign of carrier conducts, the coefficient depends on how the relaxation time changes with energy, and not on its length. The second set of values has scattering in proportion to the density of states, which in doped crystals missed measurements by more, nearly always falling short, and sometimes had the wrong sign.", "Doping only moves the Fermi level in the static crystal's bands, which is crude at 10²¹ per cm³. Phonon drag and polarons are left out, and whether the crystal can be so doped or so heated isn't calculated.", "The remaining notes are on the crystal's structure and ground state.", "A crystal with this formula and space group has been made, but this one began from another, predicted structure, and needn't have the same arrangement of atoms.", "The gap in r²SCAN+rVV10 is typically 20 to 30% too narrow, by our tests."], "caution": "Some of these results are doubtful; see the notes after them.", "values": {"net_doping_per_cm3": [1e+18, 1e+19, 1e+20, 1e+21], "seebeck_coefficient_microvolt_per_K": {"300 K": [582, 383, 185, 43], "600 K": [647, 449, 252, 91], "900 K": [610, 499, 304, 134]}, "seebeck_coefficient_with_scattering_by_density_of_states_microvolt_per_K": {"300 K": [577, 379, 179, 13], "600 K": [625, 427, 227, 42], "900 K": [610, 458, 260, 75]}, "seebeck_coefficient_by_axis_microvolt_per_K": {"a": {"300 K": [618, 419, 219, 69], "600 K": [697, 499, 301, 132], "900 K": [535, 556, 362, 179]}, "c": {"300 K": [573, 375, 176, 25], "600 K": [629, 431, 233, 59], "900 K": [654, 469, 271, 92]}}, "conductivity_over_relaxation_time_1e18_per_ohm_m_s": {"300 K": [0.034, 0.34, 3.4, 30], "600 K": [0.033, 0.33, 3.3, 30], "900 K": [0.035, 0.32, 3.1, 29]}, "conductivity_over_relaxation_time_by_axis_1e18_per_ohm_m_s": {"a": {"300 K": [0.0097, 0.098, 1.1, 18], "600 K": [0.013, 0.13, 1.4, 20], "900 K": [0.02, 0.16, 1.7, 22]}, "c": {"300 K": [0.083, 0.83, 8.1, 54], "600 K": [0.073, 0.73, 7.1, 50], "900 K": [0.066, 0.62, 6.0, 45]}}, "undoped_seebeck_coefficient_microvolt_per_K": {"600 K": -67, "900 K": -55}, "undoped_seebeck_coefficient_with_scattering_by_density_of_states_microvolt_per_K": {"600 K": 213, "900 K": 209}, "undoped_seebeck_coefficient_by_axis_microvolt_per_K": {"a": {"600 K": -697, "900 K": -432}, "c": {"600 K": 870, "900 K": 636}}, "undoped_conductivity_over_relaxation_time_1e18_per_ohm_m_s": {"600 K": 0.0002, "900 K": 0.015}, "undoped_conductivity_over_relaxation_time_by_axis_1e18_per_ohm_m_s": {"a": {"600 K": 0.00018, "900 K": 0.015}, "c": {"600 K": 0.00024, "900 K": 0.016}}, "undoped_carriers_of_each_sign_per_cm3": {"600 K": 2900000000000000.0, "900 K": 2.3e+17}, "fermi_level_below_the_valence_band_top_eV": {"300 K": [-0.12, -0.06, 0.01, 0.2], "600 K": [-0.29, -0.17, -0.04, 0.18], "900 K": [-0.46, -0.28, -0.1, 0.16]}, "conductivity_mass_in_electron_masses": {"300 K": [0.83, 0.83, 0.83, 0.93], "600 K": [0.85, 0.85, 0.86, 0.94], "900 K": [0.89, 0.89, 0.9, 0.96]}, "seebeck_mass_in_electron_masses": {"300 K": [2.0, 2.0, 1.8, 1.4], "600 K": [1.6, 1.6, 1.6, 1.6], "900 K": [1.6, 1.6, 1.6, 1.7]}, "highest_power_factor_over_relaxation_time_1e10_W_per_m_K2_s": {"300 K": 12, "600 K": 26, "900 K": 53}, "doping_at_that_power_factor_per_cm3": {"300 K": 1e+20, "600 K": 3e+20, "900 K": 1e+21}, "seebeck_coefficient_at_that_power_factor_microvolt_per_K": {"300 K": 169, "600 K": 153, "900 K": 134}, "gap_of_these_bands_eV": 1.18}, "structure": {"cell": {"a": 3.674, "c": 5.862}, "sites": [["Zr", "1a", 0, 0, 0], ["S", "2d", "1/3", "2/3", 0.2461]], "relaxed_in": "r²SCAN+rVV10", "starting_structure": "a guess, made by putting other elements into another crystal's structure, and relaxing or resizing it with learned potentials"}, "ground_state": {"method": "r²SCAN+rVV10", "program": "dft", "energy_above_hull_meV_per_atom": 0, "magnetic_order": "none"}, "notes_on_the_results": {"notes": ["The undoped crystal's own electrons and holes change the coefficient by 10 μV/K or more up to 10¹⁸ per cm³ at 900 K, and the second set's often at heavier doping and lower temperature too. Those values hang on the gap, and on giving electrons and holes the same relaxation time. r²SCAN usually makes a gap too narrow. HSE06 gives these bands a gap of 1.66 eV.", "The bands have a gap of 1.18 eV, against a gap of 1.18 eV without spin–orbit coupling.", "Within 0.3 eV of their top, the valence bands have maxima at Γ (one valley), at Γ (one valley, 0.17 eV lower) and at Γ (one valley, 0.26 eV lower).", "The undoped values hang on the gap, and the coefficient above all on the assumption that electrons and holes have the same relaxation time. At 600 and 900 K the two sets disagree even in its sign, so the bands alone don't settle it. At 600 K they hold only for a perfect crystal, since a real one's defects can outnumber so few carriers. At 600 K the coefficient can be tens of μV/K off, since the sums count no state over 18 kT from the Fermi level. At 300 K the gap is too wide for the sums to give them.", "The highest power factor is sought among the dopings of 10¹⁷ to 10²¹ per cm³ that give the coefficient the carriers' own sign, and leave the Fermi level within 0.5 eV of the gap. At 900 K it is still rising at one of those limits.", "The remaining notes are on the crystal's structure and ground state.", "The crystal's relaxation began in space group P-3m1 with 9 atoms in the primitive cell, and ended within 0.03 Å of a smaller cell in that group."]}, "run_times": {"this_property": ["r²SCAN single point, 2 runs (3 atoms): 3 s (144 k-points) and 4 s (700 k-points) on 4 vCPUs (AMD EPYC).", "r²SCAN single point with band energies, 2 runs (3 atoms, 144 k-points): 4 s (bands at 41 k-points) and 6 s (bands at 127 k-points) on 4 vCPUs (AMD EPYC).", "r²SCAN+SOC single point with band energies, 2 runs (3 atoms, 144 k-points): 10 s (bands at 80 k-points) and 10 s (bands at 76 k-points) on 4 vCPUs (AMD EPYC).", "r²SCAN+SOC single point with band energies (3 atoms, 144 k-points, bands at 204 k-points): 7 s on 16 vCPUs (AMD EPYC).", "BoltzTraP2, band interpolation and Boltzmann transport (3 atoms, 5 bands, 320 irreducible k-points): 12 s on 4 vCPUs (AMD EPYC).", "BoltzTraP2, band interpolation and search for valleys (3 atoms, 5 bands, 320 irreducible k-points): 8 s on 4 vCPUs (AMD EPYC).", "Together these used 5.7 vCPU-minutes."]}}